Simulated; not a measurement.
{"formula": "C10H9Cl2N3O5", "space_group": "P-1", "property": "band gap", "method": {"name": "HSE06, without phonons or spin–orbit coupling, but for the values that name the coupling", "program": "dft", "known_error": ""}, "notes": ["HSE06's band edges were sought on its k-mesh, at points where the ground state's bands lie at or near their edges, and where its own levels pointed to a narrower gap. So a place that symmetry doesn't fix is usually taken from those bands, and is only rough.", "Coordinates of k are in the reciprocal axes of the conventional cell."], "values": {"band_gap_eV": 2.03, "gap_type": "indirect, but nearly direct", "valence_top_at": "zone-boundary point k = (0.5, 0, 0)", "conduction_bottom_at": "near k = (−0.31, 0.56, 0.17)", "least_direct_gap_eV": 2.04, "least_direct_gap_at": "zone-boundary point k = (0.5, 0, 0)", "band_gap_with_spin_orbit_eV": 2.03}, "structure": {"cell": {"a": 6.464, "b": 9.3, "c": 10.912, "alpha": 106.63, "beta": 105.81, "gamma": 101.07}, "sites": [["C", "2i", 0.0379, 0.3165, 0.4865], ["C", "2i", 0.0581, 0.746, 0.6555], ["C", "2i", 0.1699, 0.8981, 0.4913], ["C", "2i", 0.1968, 0.3183, 0.953], ["C", "2i", 0.2099, 0.8923, 0.7112], ["C", "2i", 0.2117, 0.4747, 0.9337], ["C", "2i", 0.2689, 0.3202, 0.0873], ["C", "2i", 0.295, 0.6138, 0.042], ["C", "2i", 0.3519, 0.4584, 0.2016], ["C", "2i", 0.3729, 0.6153, 0.1783], ["H", "2i", 0.0121, 0.6844, 0.7186], ["H", "2i", 0.0877, 0.3609, 0.7352], ["H", "2i", 0.1658, 0.4298, 0.5382], ["H", "2i", 0.1381, 0.9173, 0.3116], ["H", "2i", 0.2909, 0.9572, 0.8195], ["H", "2i", 0.3312, 0.0853, 0.4466], ["H", "2i", 0.3759, 0.0776, 0.6733], ["H", "2i", 0.4724, 0.6568, 0.4559], ["H", "2i", 0.4494, 0.3118, 0.3895], ["O", "2i", 0.1207, 0.2002, 0.847], ["O", "2i", 0.1431, 0.4707, 0.8086], ["O", "2i", 0.4127, 0.4673, 0.323], ["O", "2i", 0.4576, 0.7359, 0.2802], ["O", "2i", 0.4937, 0.2617, 0.4557], ["N", "2i", 0.0157, 0.7555, 0.4331], ["N", "2i", 0.2259, 0.9721, 0.4132], ["N", "2i", 0.2618, 0.9665, 0.6297], ["Cl", "2i", 0.2471, 0.1435, 0.1119], ["Cl", "2i", 0.311, 0.7909, 0.0193]], "relaxed_in": "r²SCAN+rVV10", "starting_structure": "a measured one from the Crystallography Open Database"}, "ground_state": {"method": "r²SCAN+rVV10", "program": "dft", "energy_above_hull_meV_per_atom": 270, "band_gap_eV": 1.27, "magnetic_order": "none"}, "notes_on_the_results": {"notes": ["Spin–orbit coupling doesn't change the gap in r²SCAN on this structure, and so is taken not to change HSE06's.", "The remaining notes are on the crystal's structure and ground state.", "Its volume ends 8% smaller than in the measured structure from which it began. The calculation leaves out thermal and zero-point expansion."]}, "run_times": {"this_property": ["HSE06 single point with band energies (58 atoms, 24 k-points, bands at 6 k-points): 41 s on 32 vCPUs (Intel Xeon).", "r²SCAN single point, 2 runs (58 atoms): 10 s (24 k-points) and 41 s (72 k-points) on 16 vCPUs (Intel Xeon).", "r²SCAN single point with band energies, 2 runs (58 atoms, 24 k-points): 44 s (bands at 54 k-points) and 45 s (bands at 60 k-points) on 16 vCPUs (Intel Xeon).", "r²SCAN+SOC single point with band energies (58 atoms, 24 k-points, with a search for the band edges over many further k-points): 1.7 min on 16 vCPUs (Intel Xeon).", "Together these used 86 vCPU-minutes.", "Of these, the runs added for a study of the band edges with spin–orbit coupling (methods run: r²SCAN, r²SCAN+SOC) used 64 vCPU-minutes.", "A calculation may also rest on runs that weren't added for it."]}}